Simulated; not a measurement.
{"series": "on amorphous SiO₂ with 4.1 OH per nm²: first CoL₂ binds at O–H and loses L as HL; and in this step the grafted group loses L as HL to another O–H", "what_changes": "the ligand L", "about": "These values are gathered from the members' own records, and the series may have further members that aren't given here. A pair of members is compared in the methods that have both. The methods disagree on it if two put it in opposite orders, each by more than any stated margin, and it's otherwise too close to tell if one is within that margin. Signs are counted likewise. A percentage is null where the mean size is within the margin. Agreement between methods doesn't show that they're right.", "quantities": [{"quantity": "the barrier from the lowest earlier minimum on the surface to the saddle, in eV", "methods_and_checks": ["Plane-wave PAW DFT on slabs in the DFT code, with no zero-point terms. A learned potential proposed the structures, r²SCAN+rVV10 converged them, and any other method is a single point on those. This sort of step missed our check against measurements. Against 4 measured apparent activation energies, of silanes with silica's OH and of water with Al–CH₃, with zero-point terms added, r²SCAN+rVV10 was off by 0.27 eV on average (31% of their mean size), and too low in 2. On the same structures the error was 0.26 eV (30%) in HSE06-D3(BJ), 0.28 eV (33%) in rev-vdW-DF2, 0.48 eV (56%) in RPBE. Of 5 differences over 0.3 eV between those cases, r²SCAN+rVV10 had the right sign in 3, and was off by 0.45 eV (55%) on average. One reference was measured in supercritical CO₂, and one is our slope through two measured rates. No barrier of a metal precursor, or on a nitride, was checked. As a rough test of energies, one molecule's ligand exchanges in r²SCAN+rVV10 released this share of a whole cycle's measured heat, which includes the film's condensation: 72% for Al₂O₃. RPBE has no dispersion term, so can put a state that dispersion binds, as it does a large adsorbed molecule, far too high. The methods' agreement is therefore also counted without it."], "members": [{"member": "Cp", "note": "Its own record lists a doubt. Its first exchange was kept to paired silanols, and so may be at another site than that exchange's own record has. It lies at whichever site of one amorphous patch its own search chose, so a difference from another member can be that of their sites.", "r²SCAN+rVV10": 1.08, "HSE06-D3(BJ)": 0.75, "rev-vdW-DF2": 1.5, "RPBE": 1.44, "ωB97M-V": 0.95}, {"member": "iPr-amd", "note": "Its own record lists a doubt. Its step draws two distant sites together, and its energies may be far lower at a closer pair. Its first exchange was kept to paired silanols, and so may be at another site than that exchange's own record has. It lies at whichever site of one amorphous patch its own search chose, so a difference from another member can be that of their sites.", "r²SCAN+rVV10": 0.2, "HSE06-D3(BJ)": 0.19, "rev-vdW-DF2": 0.27, "RPBE": 0.37, "ωB97M-V": 0.23}], "agreement": {"margin": 0.03, "all methods but RPBE": {"on_each_member's_sign": {"agree": 2, "disagree": 0}, "on_each_pair's_order": {"agree": 1, "disagree": 0}}, "all methods": {"on_each_member's_sign": {"agree": 2, "disagree": 0}, "on_each_pair's_order": {"agree": 1, "disagree": 0}}, "HSE06-D3(BJ) against r²SCAN+rVV10": {"on_each_member's_sign": {"agree": 2, "disagree": 0}, "on_each_pair's_order": {"agree": 1, "disagree": 0}, "mean_difference": -0.17, "mean_absolute_difference_as_percent_of_the_mean_size": 26.6, "mean_absolute_difference_in_changes_between_members_as_percent_of_their_mean_size": 36.4}, "rev-vdW-DF2 against r²SCAN+rVV10": {"on_each_member's_sign": {"agree": 2, "disagree": 0}, "on_each_pair's_order": {"agree": 1, "disagree": 0}, "mean_difference": 0.245, "mean_absolute_difference_as_percent_of_the_mean_size": 38.3, "mean_absolute_difference_in_changes_between_members_as_percent_of_their_mean_size": 39.8}, "ωB97M-V against r²SCAN+rVV10": {"on_each_member's_sign": {"agree": 2, "disagree": 0}, "on_each_pair's_order": {"agree": 1, "disagree": 0}, "mean_difference": -0.05, "mean_absolute_difference_as_percent_of_the_mean_size": 12.5, "mean_absolute_difference_in_changes_between_members_as_percent_of_their_mean_size": 18.2}, "RPBE against r²SCAN+rVV10": {"on_each_member's_sign": {"agree": 2, "disagree": 0}, "on_each_pair's_order": {"agree": 1, "disagree": 0}, "mean_difference": 0.265, "mean_absolute_difference_as_percent_of_the_mean_size": 41.4, "mean_absolute_difference_in_changes_between_members_as_percent_of_their_mean_size": 21.6}}}, {"quantity": "the reaction energy, in eV", "methods_and_checks": ["Plane-wave PAW DFT on slabs in the DFT code, with no zero-point terms. A learned potential proposed the structures, r²SCAN+rVV10 converged them, and any other method is a single point on those. This sort of step missed our check against measurements. Against 4 measured apparent activation energies, of silanes with silica's OH and of water with Al–CH₃, with zero-point terms added, r²SCAN+rVV10 was off by 0.27 eV on average (31% of their mean size), and too low in 2. On the same structures the error was 0.26 eV (30%) in HSE06-D3(BJ), 0.28 eV (33%) in rev-vdW-DF2, 0.48 eV (56%) in RPBE. Of 5 differences over 0.3 eV between those cases, r²SCAN+rVV10 had the right sign in 3, and was off by 0.45 eV (55%) on average. One reference was measured in supercritical CO₂, and one is our slope through two measured rates. No barrier of a metal precursor, or on a nitride, was checked. As a rough test of energies, one molecule's ligand exchanges in r²SCAN+rVV10 released this share of a whole cycle's measured heat, which includes the film's condensation: 72% for Al₂O₃. RPBE has no dispersion term, so can put a state that dispersion binds, as it does a large adsorbed molecule, far too high. The methods' agreement is therefore also counted without it."], "members": [{"member": "Cp", "note": "Its own record lists a doubt. Its first exchange was kept to paired silanols, and so may be at another site than that exchange's own record has. It lies at whichever site of one amorphous patch its own search chose, so a difference from another member can be that of their sites.", "r²SCAN+rVV10": 1.45, "HSE06-D3(BJ)": 1.04, "rev-vdW-DF2": 1.89, "RPBE": 1.08, "ωB97M-V": 1.05}, {"member": "iPr-amd", "note": "Its own record lists a doubt. Its step draws two distant sites together, and its energies may be far lower at a closer pair. In RPBE another of its products lies lower. Its first exchange was kept to paired silanols, and so may be at another site than that exchange's own record has. It lies at whichever site of one amorphous patch its own search chose, so a difference from another member can be that of their sites.", "r²SCAN+rVV10": 1.45, "HSE06-D3(BJ)": 1.49, "rev-vdW-DF2": 1.48, "RPBE": 0.64, "ωB97M-V": 1.35}], "agreement": {"margin": 0.03, "all methods but RPBE": {"on_each_member's_sign": {"agree": 2, "disagree": 0}, "on_each_pair's_order": {"agree": 0, "disagree": 1}}, "all methods": {"on_each_member's_sign": {"agree": 2, "disagree": 0}, "on_each_pair's_order": {"agree": 0, "disagree": 1}}, "HSE06-D3(BJ) against r²SCAN+rVV10": {"on_each_member's_sign": {"agree": 2, "disagree": 0}, "on_each_pair's_order": {"agree": 0, "disagree": 0, "too_close_to_tell": 1}, "mean_difference": -0.185, "mean_absolute_difference_as_percent_of_the_mean_size": 15.5, "mean_absolute_difference_in_changes_between_members_as_percent_of_their_mean_size": null}, "rev-vdW-DF2 against r²SCAN+rVV10": {"on_each_member's_sign": {"agree": 2, "disagree": 0}, "on_each_pair's_order": {"agree": 0, "disagree": 0, "too_close_to_tell": 1}, "mean_difference": 0.235, "mean_absolute_difference_as_percent_of_the_mean_size": 16.2, "mean_absolute_difference_in_changes_between_members_as_percent_of_their_mean_size": null}, "ωB97M-V against r²SCAN+rVV10": {"on_each_member's_sign": {"agree": 2, "disagree": 0}, "on_each_pair's_order": {"agree": 0, "disagree": 0, "too_close_to_tell": 1}, "mean_difference": -0.25, "mean_absolute_difference_as_percent_of_the_mean_size": 17.2, "mean_absolute_difference_in_changes_between_members_as_percent_of_their_mean_size": null}, "RPBE against r²SCAN+rVV10": {"on_each_member's_sign": {"agree": 2, "disagree": 0}, "on_each_pair's_order": {"agree": 0, "disagree": 0, "too_close_to_tell": 1}, "mean_difference": -0.59, "mean_absolute_difference_as_percent_of_the_mean_size": 40.7, "mean_absolute_difference_in_changes_between_members_as_percent_of_their_mean_size": null}}}]}